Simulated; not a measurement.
{"formula": "LiRh3Cd4", "space_group": "I4/mmm", "property": "orbital make-up of the electronic states", "method": {"name": "r²SCAN, with Löwdin's projections of the states", "program": "our DFT code", "known_error": "In our tests on 61 crystals, our DFT code and VASP agreed within 0.05 eV on a centre and 1 point on a share nine times in ten, but another choice of orbitals often changes a share by 10 to 60% of itself, and typically moves a centre by 0.1 eV, or by 0.3 for an early metal's d and 0.7 for a metal's p."}, "notes": ["Our DFT code projects the states on free atoms' orbitals, made orthogonal by Löwdin's method, and our own script averages over energy, so counts and shares are approximate.", "A shell's centre is the mean energy of the middle 80% of its filled states, over all its element's atoms, and its marks are the means around their 10% and 90% points. Its count includes its share of the bonds, so a formally empty shell has one too.", "In our tests against measurement (in arXiv:1505.05245 and arXiv:2007.11150), r²SCAN put the d states of Zn and Cd 1.6 to 3.2 eV too high.", "Energies are from the Fermi level, and states are counted down to −12 eV, or −17 for Cd 4d. A shell may have gaps between its marks, so its centre is a mean and needn't be a level. Weight in a distant band can pull a mark far out, and the centre too.", "Densities of states are of both spins, and are converged to about 5%, except beside narrow peaks and in dips. Those at the Fermi level are averaged over about 0.1 eV, so beside a steep edge they take in its tail."], "caution": "Some of these results are doubtful; see the notes after them.", "structure": {"cell": {"a": 4.524, "c": 12.759}, "sites": [["Li", "2a", 0, 0, 0], ["Rh", "2b", 0, 0, 0.5], ["Rh", "4e", 0, 0, 0.2521], ["Cd", "8g", 0, 0.5, 0.1261]], "relaxed_in": "r²SCAN", "starting_structure": "a calculated one from the Alexandria database"}, "values": {"filled_shells": {"Rh 4d": {"electrons_per_atom": 8.8, "centre_eV": -1.7, "lower_mark_eV": -3.5, "upper_mark_eV": -0.7}, "Cd 4d": {"electrons_per_atom": 10.0, "centre_eV": -8.73, "lower_mark_eV": -9.1, "upper_mark_eV": -8.3}}, "states_at_the_fermi_level_per_eV_per_atom": 0.33, "mean_states_per_eV_per_atom_in_ranges_from_the_fermi_level": {"−1.5 to 0 eV": 1.12, "−0.3 to 0 eV": 0.3, "0 to 0.3 eV": 0.3, "0 to 1.5 eV": 0.35}, "shares_at_the_fermi_level_percent": {"Rh 4d": 57, "Cd 4d": 2, "the rest": 40}, "states_at_the_fermi_level_per_eV_per_atom_of_its_element": {"Rh 4d": 0.51, "Cd 4d": 0.015}}, "ground_state": {"method": "r²SCAN", "program": "our DFT code", "energy_above_hull_meV_per_atom": 0, "magnetic_order": "none"}, "notes_on_the_results": {"notes": ["Within 1.5 eV of the Fermi level the density of states, per eV and atom and averaged over about 0.1 eV, is highest (1.95) at −1.00 eV. It stays above half of that from −2.48 to −0.53 eV, which reaches beyond those 1.5 eV. Within 1.5 eV of the Fermi level it is lowest (0.27) at +0.30 eV.", "The rest of the states lies in shells that aren't named, such as most elements' outer s, or in no orbital, as between the atoms. At the Fermi level it is so large that the named shells are a poor description. Most metals' empty p shells aren't projected on, so their neighbours' counts and shares take in part of that weight."]}, "run_times": {"this_property": ["Our DFT code, r²SCAN single point with density of states (8 atoms, 8×8×8 k-mesh, 16×16×16 k-mesh for the density of states): 18 s on 16 vCPUs (Intel Xeon)."]}}